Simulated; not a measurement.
{"property": "how strain changes a hop's barrier", "host": "β-Si3N4", "formula": "Si3N4", "defect": "an interstitial Cr", "symbol": "Cr_i", "method": "Plane-wave PAW DFT, in a supercell of 168 sites with one k-point away from Γ, Gaussian smearing of 0.01 eV and no symmetry, at 0 K and without vibrations, dispersion or spin–orbit coupling. The starts are the lowest form and the highest saddle of the lowest path for long-range travel that a search with elastic bands had found in r²SCAN, without strain and with an older build. r²SCAN relaxed the atoms to 0.005 eV/Å without strain, and to 0.01 at each strain of the series. The saddle, to twice those forces, came from a minimum-mode search that tested its curvature and order once but not its ends, and was mostly followed by relaxations across that mode and our own Newton steps along it. HSE06 and PBEsol each moved the atoms again, without strain. Each method has its own lattice and elastic constants, and its cutoff's middle is 570 eV in r²SCAN, 510 eV in HSE06 and 510 eV in PBEsol. Each relaxed cell was searched for lower electronic states, with an open shell's net spin held. A strained one starts from the unstrained structure and magnetic order, so another form may come lower under strain. Dipoles come from the stress less the perfect supercell's, averaged over the defect's own symmetry. Charged formation energies have Kumagai and Oba's correction, with r²SCAN's static permittivity and its slope in the strain. Their dipoles take the band edge's own slope, in place of the program's estimated offset. A barrier is a plain difference of energies.", "known_error": "This kind missed its check against measurements. The main methods missed five measured migration volumes, all small, by 93% of their mean size on average. Only one was in a host with a gap, germanium, where r²SCAN has the right sign but over twice the size. No saddle's anisotropy was checked. A migration volume can depend on the supercell's size, mostly in oxides and Ge. In r²SCAN a larger supercell changed 13 of 77 migration volumes by over 10% and 0.5 Å³, with a median of 19% among those. Ten of them were among the 32 in oxides, and two among the five in Ge.", "definitions": "Strain and stress are positive in tension. The conventional cell's a lies along x and its b in the plane of x and y, and tensors are listed as xx, yy, zz, yz, xz and xy. The elastic dipole is minus the formation energy's slope in the strain, with the atoms' chemical potentials fixed. The relaxation volume is that energy's slope in the pressure, where 1 Å³ is 6.24 meV/GPa. It's the crystal's change of volume at a fixed number of sites. An atom's listed neighbours are only its nearest, and may leave out bonds that are over about a tenth longer. A charged defect's values depend on where its electrons go, and have the Fermi level tied to the valence band's top unless they name the conduction band. Where a strain splits either edge, dipoles and slopes take its mean. The barrier is the saddle's energy over the lowest form's, which needn't lie beside it, and leaves out the defect's formation. The migration dipole is the saddle's less the mean over the lowest form's orientations, and a positive migration volume means that pressure raises the barrier. Under biaxial strain the crystal is a film on the named plane with a free face, and under uniaxial stress a bar along the named direction with free sides, both by linear elasticity. Slopes are for the printed orientation under each equivalent plane or direction. The series takes at each sign the one that lowers the energy most, as if the defect could turn, and does so for the form and the saddle separately, so it gives the easiest copy of this hop, which needn't be enough for long-range travel. The barrier's slopes hold only while a strain splits the lowest form's orientations by less than kT.", "notes": ["This charge needn't be the stable one at a given Fermi level.", "Without strain, one such path runs only along one line, or any equivalent one, and the search found none as low that spreads further.", "All the methods share a supercell and k-point that needn't have the host's symmetry. Where an unpaired electron has nearly equal orbitals to choose from, that can pick one or turn the dipole."], "host_crystal": {"space_group": "P6_3/m", "a_b_c_Å": {"r²SCAN": [7.605, 7.605, 2.906], "HSE06": [7.598, 7.598, 2.903], "PBEsol": [7.624, 7.624, 2.91]}, "volume_per_atom_Å3": {"r²SCAN": 10.4, "HSE06": 10.36, "PBEsol": 10.46}, "bulk_modulus_GPa": {"r²SCAN": 254, "HSE06": 257, "PBEsol": 241}, "elastic_constants_in_r²SCAN_GPa": {"C11": 436, "C12": 197, "C13": 113, "C33": 569, "C44": 109, "C66": 120}, "band_gap_eV": {"r²SCAN": 4.99, "HSE06": 5.78, "PBEsol": 4.18}, "gap_under_pressure_meV_per_GPa": {"r²SCAN": 14.4, "HSE06": 13.8, "PBEsol": 13.3}}, "lowest_form": {"charge": 2, "net_spin_μB": 4, "structure_in_r²SCAN": {"point_group_within_0.04_Å": "-1", "in_words": "One Cr lies between the sites, with 4 N at 2.33 Å and 2 N at 2.50 Å. The largest moments, in μB, are 3.68 on Cr.", "nearest_atoms_Å": ["Cr 0.00 0.00 0.00", "N 0.92 -2.02 -0.70", "N -2.22 0.18 -0.70", "N 2.22 -0.17 0.70", "N -0.92 2.02 0.70", "N -1.36 -1.96 0.73", "N 1.36 1.96 -0.73"]}, "Bader_charges_and_volumes_in_r²SCAN": "Cr +1.33 e and 12.3 Å³; the perfect host's N -2.41 e and 15.9 Å³; the perfect host's Si +3.22 e and 3.1 Å³", "elastic_dipole_eV": {"r²SCAN": [5.3, 4.9, 1.2, -0.5, -1.0, 4.6], "HSE06": [5.4, 4.9, 0.7, -0.5, -0.9, 4.6], "PBEsol": [3.9, 3.2, 1.4, -0.5, -1.0, 4.7]}, "relaxation_volume_Å3": {"r²SCAN": 2.5, "HSE06": 2.4, "PBEsol": 1.9}, "relaxation_volume_with_the_Fermi_level_at_the_conduction_band_Å3": {"r²SCAN": 7.1, "HSE06": 6.8, "PBEsol": 6.2}}, "saddle": {"charge": 2, "net_spin_μB": 4, "structure_in_r²SCAN": {"point_group_within_0.04_Å": "m", "in_words": "One Cr lies between the sites, with 2 N at 2.17 to 2.19 Å, 3 N at 2.48 to 2.49 Å and 1 Si at 2.56 Å. The largest moments, in μB, are 3.66 on Cr.", "nearest_atoms_Å": ["Cr 0.00 0.00 0.00", "N -1.14 1.85 0.00", "N 2.15 -0.42 0.00", "N -1.42 -2.04 0.00", "N 1.18 1.67 -1.42", "N 1.18 1.67 1.42", "Si 2.16 1.38 0.00"]}, "Bader_charges_and_volumes_in_r²SCAN": "Cr +1.31 e and 12.3 Å³", "elastic_dipole_eV": {"r²SCAN": [7.3, 5.9, 0.4, 0.0, 0.0, -3.0], "HSE06": [7.4, 6.0, -0.2, 0.0, 0.0, -3.1], "PBEsol": [5.8, 4.5, 0.6, 0.0, 0.0, -2.8]}, "relaxation_volume_Å3": {"r²SCAN": 2.9, "HSE06": 2.9, "PBEsol": 2.5}, "relaxation_volume_with_the_Fermi_level_at_the_conduction_band_Å3": {"r²SCAN": 7.6, "HSE06": 7.3, "PBEsol": 6.7}}, "hop": {"largest_moves_between_its_ends": "Cr by (0.0, 0.0, -1.5) Å", "barrier_eV": {"r²SCAN": 0.33, "HSE06": 0.36, "PBEsol": 0.31}, "migration_dipole_eV": {"r²SCAN": [2.2, 0.8, -0.8, 0.0, 0.0, -3.0], "HSE06": [2.2, 0.9, -0.9, 0.0, 0.0, -3.1], "PBEsol": [2.2, 1.0, -0.8, 0.0, 0.0, -2.8]}, "migration_volume_Å3": {"r²SCAN": 0.5, "HSE06": 0.5, "PBEsol": 0.6}, "slopes_of_the_barrier": {"meV_per_%_of_biaxial_strain": {"(0 0 1)": {"r²SCAN": -33, "HSE06": -34, "PBEsol": -36}}, "meV_per_%_of_strain_under_uniaxial_stress": {"[1 0 0]": {"r²SCAN": -20, "HSE06": -20, "PBEsol": -19}, "[1 1 0]": {"r²SCAN": 32, "HSE06": 33, "PBEsol": 29}, "[0 1 0]": {"r²SCAN": -41, "HSE06": -43, "PBEsol": -41}}}, "classical_rates_with_an_assumed_prefactor_of_1e13_per_s": {"at_400_°C": {"log10_of_hops_per_s": {"r²SCAN": 10.5, "HSE06": 10.3, "PBEsol": 10.7}, "factor_at_1_GPa_of_pressure": {"r²SCAN": 0.95, "HSE06": 0.95, "PBEsol": 0.94}, "range_of_the_methods_in_decades": 0.4}, "at_1000_°C": "A method's barrier is under 3 kT, so such a rate doesn't apply."}}, "agreement_of_the_methods": "Each of the defect's volumes and slopes has 3 methods. Of the 9 that aren't close to zero, they agree on every sign, and their range is a median 11% of the largest size.", "series_in_r²SCAN": {"hydrostatic_pressure": {"volume_change_%": [-1.5, 0.0, 1.5], "pressure_GPa": [3.93, 0.0, -3.69], "lowest_form": {"mean_distance_from_Cr_to_its_6_nearest_N_Å": [2.376, 2.387, 2.398]}, "saddle": {"mean_distance_from_Cr_to_its_2_nearest_N_Å": [2.175, 2.178, 2.181]}, "barrier_eV": [0.341, 0.329, 0.317]}, "biaxial_strain_on_(0 0 1)": {"strain_%": [-2.0, -1.0, 0.0, 1.0, 2.0], "stress_GPa": [-12.22, -6.0, 0.0, 5.76, 11.26], "volume_change_per_unit_strain": 1.6, "lowest_form": {"mean_distance_from_Cr_to_its_6_nearest_N_Å": [2.346, 2.367, 2.387, 2.408, 2.428]}, "saddle": {"mean_distance_from_Cr_to_its_2_nearest_N_Å": [2.16, 2.17, 2.178, 2.185, 2.191]}, "barrier_eV": [0.393, 0.362, 0.329, 0.296, 0.261]}, "uniaxial_stress_along_[1 0 0]_unless_another_is_named": {"strain_%": [-1.0, 0.0, 1.0], "stress_GPa": [-3.38, 0.0, 3.43], "volume_change_per_unit_strain": 0.46, "lowest_form": {"direction": ["[0 1 0]", null, "[1 1 0]"], "mean_distance_from_Cr_to_its_6_nearest_N_Å": [2.381, 2.387, 2.393]}, "saddle": {"direction": ["[1 1 0]", null, "[0 1 0]"], "mean_distance_from_Cr_to_its_2_nearest_N_Å": [2.19, 2.178, 2.195]}, "barrier_eV": [0.357, 0.329, 0.346]}}, "run_times": ["r²SCAN relaxation and search for lower states of the perfect supercell, in the DFT code (168 atoms): 95 s on 8 vCPUs (AMD EPYC).", "r²SCAN relaxation and search for lower states, in the DFT code (169 atoms): 424 s on 8 vCPUs (Intel Xeon).", "r²SCAN relaxations and searches for lower states under strain of the perfect supercell, in the DFT code, 4 runs (168 atoms): 158 to 314 s each on 8 vCPUs (AMD EPYC).", "r²SCAN relaxations and searches for lower states under strain, in the DFT code (169 atoms): 1,296 s on 8 vCPUs (AMD EPYC).", "r²SCAN saddle search and search for lower states, in the DFT code (169 atoms): 2,448 s on 8 vCPUs (Intel Xeon).", "r²SCAN saddle searches and searches for lower states under strain, in the DFT code (169 atoms): 1,470 s on 8 vCPUs (AMD EPYC).", "HSE06 relaxation and search for lower states of the perfect supercell, in the DFT code (168 atoms): 25 s on one H200.", "HSE06 relaxation and search for lower states, in the DFT code (169 atoms): 2,925 s on 8 vCPUs (Intel Xeon).", "HSE06 saddle search and search for lower states, in the DFT code (169 atoms): 2,864 s on 8 vCPUs (Intel Xeon).", "PBEsol relaxation and search for lower states of the perfect supercell, in the DFT code (168 atoms): 61 s on 8 vCPUs (AMD EPYC).", "PBEsol relaxation and search for lower states, in the DFT code (169 atoms): 319 s on 8 vCPUs (Intel Xeon).", "PBEsol saddle search and search for lower states, in the DFT code (169 atoms): 297 s on 8 vCPUs (Intel Xeon)."]}